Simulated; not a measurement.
{"formula": "BaYCuSe3", "space_group": "Cmcm", "property": "band gap", "method": {"name": "HSE06, without phonons or spin–orbit coupling, but for the values that name the coupling", "program": "dft", "known_error": "In our tests on 80 compounds of Cu or Ag, HSE06 missed the measured gap by 0.35 eV on average, and was usually too narrow."}, "notes": ["Coordinates of k are in the reciprocal axes of the conventional cell."], "structure": {"cell": {"a": 4.147, "b": 13.908, "c": 10.593}, "sites": [["Ba", "4c", 0, 0.2538, 0.25], ["Y", "4a", 0, 0, 0], ["Cu", "4c", 0, 0.533, 0.25], ["Se", "4c", 0, 0.9321, 0.25], ["Se", "8f", 0, 0.3649, 0.5617]], "relaxed_in": "r²SCAN+rVV10", "starting_structure": "a calculated one from the Materials Project"}, "values": {"band_gap_eV": 1.77, "gap_type": "indirect", "valence_top_at": "Γ", "conduction_bottom_at": "zone-boundary point k = (0, 1, 0)", "least_direct_gap_eV": 2.08, "least_direct_gap_at": "zone-boundary point k = (0, 1, 0)", "band_gap_with_spin_orbit_eV": 1.72}, "ground_state": {"method": "r²SCAN+rVV10", "program": "dft", "energy_above_hull_meV_per_atom": 0, "band_gap_eV": 1.19, "magnetic_order": "none"}, "notes_on_the_results": {"notes": ["The gap with spin–orbit coupling is HSE06's, less the 0.05 eV that the coupling takes from the gap in r²SCAN on this structure."]}, "run_times": {"this_property": ["HSE06 single point with band energies (12 atoms, 81 k-points, bands at 2 k-points): 3.4 min on 16 vCPUs (AMD EPYC).", "r²SCAN single point, 2 runs (12 atoms): 8 s (48 k-points) and 21 s (144 k-points) on 4 vCPUs (AMD EPYC).", "r²SCAN single point with band energies, 2 runs (12 atoms, 48 k-points): 10 s (bands at 8 k-points) and 19 s (bands at 52 k-points) on 4 vCPUs (AMD EPYC).", "r²SCAN+SOC single point with band energies (12 atoms, 48 k-points, with a search for the band edges): 2.7 min on 16 vCPUs (AMD EPYC).", "Together these used 1.7 vCPU-hours.", "Of these, the runs added for a study of the band edges with spin–orbit coupling used 47 vCPU-minutes."]}}